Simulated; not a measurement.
{"formula": "AgIn2SbTe2", "space_group": "Cmc2_1", "property": "point defect", "of": {"defect": "Te vacancy"}, "method": {"name": "DD-RSH-CAM supercell at one k-point, with the atoms held where r²SCAN+rVV10 left them after a search in PBEsol, and corrected for its size", "program": "VASP 6.6.1, with our DFT code for the band gap and the permittivities, and pydefect 0.10.1 for the correction", "known_error": "Seven anion vacancies' levels were 0.2 eV from measured ones on average."}, "notes": ["VASP then ran DD-RSH-CAM on four of the defect's structures and on the perfect cell, with the atoms held. Those are the states that were stable in r²SCAN or might become so, and the hybrid hasn't tested any other charge. The valence-band top is the perfect cell's highest level, moved by r²SCAN's step from its k-point to the true top, and the gap of 0.5 eV is DD-RSH-CAM's by our DFT code. These values leave out spin–orbit coupling, which narrows the ground state's gap by 0.08 eV. DD-RSH-CAM's share of exact exchange falls from 100% at short range to 8% at long range, which is the inverse of the crystal's electronic permittivity, and is half way between at 0.4 Å.", "Only the nearest neighbours are listed, so longer bonds may be left out.", "The remaining notes are on the crystal's structure and ground state.", "r²SCAN+rVV10 puts Cu's and Ag's filled d levels too high, so such a compound's gap is typically 0.6 to 1.1 eV too narrow, and can close."], "caution": "Some of these results are doubtful; see the notes after them.", "values": {"host_band_gap_eV": 0.55, "stable_charges": null, "transition_levels": [{"charges": "0/-2", "above_valence_band_eV": null, "below_conduction_band_eV": null}]}, "structure": {"cell": {"a": 13.727, "b": 7.895, "c": 7.571}, "sites": [["Ag", "4a", 0, 0.1789, 0], ["In", "8b", 0.154, 0.3202, 0.4859], ["Sb", "4a", 0, 0.1376, 0.3532], ["Te", "8b", 0.168, 0.3369, 0.8666]], "relaxed_in": "r²SCAN+rVV10", "starting_structure": "a calculated one from the Alexandria database"}, "ground_state": {"method": "r²SCAN+rVV10", "program": "our DFT code", "energy_above_hull_meV_per_atom": 85, "magnetic_order": "none"}, "notes_on_the_results": {"notes": ["Those differ slightly, which adds to the error of any difference between the runs, and can by itself fail a check.", "Charges from +2 to −4 were calculated, in a supercell of 48 atoms whose images lie 10.9 Å apart. There, at one mean-value k-point, away from Γ, VASP relaxed 20 defect structures with PBEsol, and then, with r²SCAN+rVV10, the best at each charge that the defect held. A relaxation stops, often at its first step in the second functional, once it is predicted to gain under 4 meV more in the first or 8 meV in the second, and that gain is counted. One that runs out of steps may have up to 50 meV left. The size correction (after Kumagai and Oba) uses a static permittivity of 13.1 to 16.0 by axis, from our DFT code's perturbation theory with r²SCAN. That functional gives this crystal a direct gap of only 0.37 eV, so the permittivity is a rough one, from a coarse k-mesh that avoids the points of high symmetry.", "A carrier is widely spread in the hybrid. In so small a cell its exchange with itself and the size correction then make its level too deep, so that isn't settled. In our tests such acceptors came out 0.15 to 0.35 eV deeper than measured.", "As the Fermi level rises through the gap, the defect's charge seems to go from 0 to −2. (0/−2) isn't settled, and came out 0.20 eV above the valence-band top and 0.35 eV below the conduction-band bottom. It takes more than one electron at once, but there the charge −1 lies 0.04 eV higher, so near that a negative U isn't shown. No positive state was found to be stable in the gap (though the crossing (+2/0) lies only 0.11 eV inside the valence band).", "Counting from the valence-band top, the study from r²SCAN+rVV10's energies, in HSE06's gap of 0.5 eV, has (0/−2) at 0.02 eV. That puts (0/−2) 0.45 eV below HSE06's conduction-band bottom. Not all of that study's levels are settled.", "At a charge of 0, one Ag atom nearby moves 1.4 Å towards the site, and then has 3 In at 2.89 to 3.03 Å and 2 Sb at 2.92 to 2.98 Å. At a charge of −2, one In atom nearby moves 1.6 Å towards the site, and then has 1 Ag at 2.86 Å, 1 Sb at 2.99 Å, 1 Te at 3.06 Å and 1 In at 3.15 Å, while one other In atom moves 1.3 Å towards the site.", "At a charge of 0 a carrier has a wide orbital, which in so small a cell gains up to 0.12 eV too much by exchange with itself, so it may be bound that much less.", "The study in r²SCAN has these doubts, which the hybrid hasn't tested. With the Fermi level at the valence-band top, Sb on Te's site and a distant vacancy of Sb together cost 0.7 eV less, so there this vacancy may turn into such a pair."]}, "run_times": {"this_property": ["Our DFT code, r²SCAN DFPT permittivity and Born charges with their ground state (12 atoms, 96 k-points, further k-points of its own for the field's response): 6.6 min on 16 vCPUs (Intel Xeon).", "Our DFT code, RPA@r²SCAN dielectric matrix at one q-point with its ground state (12 atoms, 1 k-point, 1,711 empty bands, 150 eV screening cutoff): 54 s on 16 vCPUs (Intel Xeon).", "Our DFT code, DD-RSH-CAM single point, 2 runs (12 atoms, 36 k-points): 3.5 to 3.8 min each on 16 vCPUs (Intel Xeon).", "Our DFT code, DD-RSH-CAM's screened stand-in single point with band energies, 2 runs (12 atoms, 36 k-points): 4.0 min (bands at 3 k-points) and 4.4 min (bands at 4 k-points) on 16 vCPUs (Intel Xeon).", "Our DFT code, r²SCAN single point, 2 runs (12 atoms): 17 s (3×3×3 k-mesh) and 32 s (96 k-points) on 4 vCPUs (AMD EPYC).", "Our DFT code, r²SCAN single point with band energies (12 atoms, 72 k-points, bands at 76 k-points): 24 s on 16 vCPUs (AMD EPYC).", "Our DFT code, r²SCAN single point with band energies, 5 runs (12 atoms, 72 k-points): from 34 s (bands at 7 k-points) to 37 s (bands at 10 k-points) on 4 vCPUs (AMD EPYC), summing to 2.9 min.", "Our DFT code, HSE06 single point with band energies, 2 runs (12 atoms, 36 k-points): 3.8 min (bands at 4 k-points) and 5.8 min (bands at 3 k-points) on 16 vCPUs (Intel Xeon).", "Our DFT code, HSE06 single point (12 atoms, 36 k-points): 4.2 min on 16 vCPUs (Intel Xeon).", "Our DFT code, r²SCAN single point with band energies (12 atoms, 60 k-points, bands at 4 k-points): 22 s on 4 vCPUs (Intel Xeon).", "Our DFT code, r²SCAN DFPT permittivity and Born charges with their ground state (12 atoms, 3×3×3 k-mesh): 3.1 min on 16 vCPUs (AMD EPYC).", "Our DFT code, r²SCAN DFPT Γ-point phonons with their ground state (12 atoms, 3×3×3 k-mesh): 54 min on 16 vCPUs (Intel Xeon).", "pydefect, finite-size charge corrections, 26 runs: 2 to 3 s each on 4 vCPUs, summing to 55 s.", "Its runs, timed or not, include those on the perfect crystal, and the semilocal search for the defect's structures."]}}